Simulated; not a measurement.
{"material": "amorphous Hf₀.₆Sc₀.₄O₁.₃₁N₀.₃₃ on 4H-SiC", "family": "amorphous insulators on GaN and silicon carbide", "design": {"channel": "4H-SiC", "host": "Hf", "guest": "Sc", "share": 0.4, "nitrogen": 0.2}, "what": "one periodic stack of amorphous Hf₀.₆Sc₀.₄O₁.₃₁N₀.₃₃ and 4H-SiC(0001), with two interfaces", "formula": "Hf23Sc15C120H24N15O58Si120", "method": "Quenched from the melt with the learned potential PET-MAD, and partly relaxed in r²SCAN with the channel's inner planes held. The barriers use this stack's line-up, HSE06 edges for the channel, and dielectric-dependent PBE0 edges for the vibrating glass. The channel is two mirrored halves, whose backs are capped with hydrogen and face each other across a gap.", "check_against_measurements": {"summary": "Barriers for holes were compared with 18 photoemission values from three groups, mostly of simple oxides on GaN. A change of insulator within one group's values was 0.63 eV off, against 1.03 eV for predicting no change, but among the metal oxides alone it was hardly better than predicting no change. Barriers for electrons failed the same check (1.6 eV off, no better than no change), and oxynitrides, the interface's own dipole and the other properties are unchecked.", "properties": {"barrier for holes": {"bar": "missed, with an error in a change of 0.63 eV, where 0.5 was allowed and predicting no change gives 1.03", "least_change_taken_as_resolved": "0.65 eV"}}, "failed": {"barrier for electrons": "an error in a change of 1.63 eV, against a bar of 0.50 and 1.60 for predicting no change"}}, "known_limit": "Against 12 measured cases on GaN and SiC, ten of this method's conduction edges were within about 0.8 eV, as often high as low. MgO's was about 3 eV too low, and that of an oxide of Al and Ti 1.5 eV too high. So a change in the barrier for electrons between insulators was no better than predicting none.", "caveats": ["By our own rule, a cell is partly crystallised if its cations' strongest Bragg peak is over half a perfect crystal's. Glassy ones have 0.15 to 0.4 of it, and some lie between.", "The hybrid's gaps of these glasses can miss those of real films by about 2 eV either way. Silica's is 9.9 eV against a measured 8.9 (Afanas'ev and Stesmans, 2000), and MgO's barriers on GaN are 2.3 eV for holes and 0.1 for electrons, against a measured 1.2 and 2.8 (Supardan and colleagues, 2019)."], "against_photoemission": "This very pair wasn't compared. In the check's HfO₂ on 4H-SiC, the insulator's conduction edge over the channel's valence edge is 0.23 eV above one group's measured value, and the barrier for holes is 0.57 eV above one group's measured value. Nitrogen moves the valence edge, and this design may miss by another amount.", "quench_ps": 13.8, "partly_crystallised": false, "strongest_bragg_peak_of_the_cations": 0.431, "barriers_ev": {"electrons": 0.128, "holes": 1.318}, "r2scan_gap_at_one_k_point_ev": 2.248, "largest_force_left_ev_angstrom": 0.085, "structure_from_learned_potential": {"lattice_angstrom": [[9.228, 5.328, 0.0], [-9.228, 5.328, 0.0], [0.0, 0.0, 43.621]], "sites_fractional": [["Si", 0.002, 0.505, 0.6297], ["Si", 0.1653, 0.8372, 0.6285], ["Si", 0.9955, 0.0001, 0.6272], ["Si", 0.1624, 0.3355, 0.6266], ["Si", 0.3317, 0.6709, 0.6279], ["Si", 0.3302, 0.1726, 0.6285], ["Si", 0.5021, 0.5087, 0.6276], ["Si", 0.6628, 0.8375, 0.6276], ["Si", 0.4964, 0.0055, 0.6305], ["Si", 0.6621, 0.3425, 0.6298], ["Si", 0.8337, 0.67, 0.6272], ["Si", 0.8298, 0.1703, 0.6293], ["C", 0.1661, 0.6706, 0.614], ["C", 0.3317, 0.0053, 0.6148], ["C", 0.1635, 0.1688, 0.6136], ["C", 0.332, 0.5037, 0.6141], ["C", 0.4969, 0.8385, 0.6143], ["C", 0.4964, 0.3387, 0.6138], ["C", 0.6677, 0.6726, 0.6133], ["C", 0.8296, 0.0037, 0.6139], ["C", 0.6639, 0.1719, 0.6155], ["C", 0.834, 0.503, 0.6146], ["C", 0.9995, 0.8358, 0.6133], ["C", 0.9961, 0.3363, 0.614], ["Si", 0.1664, 0.6673, 0.5707], ["Si", 0.3334, 0.0011, 0.571], ["Si", 0.1664, 0.167, 0.5703], ["Si", 0.3332, 0.5006, 0.5704], ["Si", 0.4993, 0.8346, 0.5707], ["Si", 0.4994, 0.334, 0.5706], ["Si", 0.667, 0.6677, 0.5702], ["Si", 0.8324, 0.0007, 0.5705], ["Si", 0.666, 0.1675, 0.5714], ["Si", 0.8337, 0.5001, 0.571], ["Si", 0.0001, 0.8336, 0.5703], ["Si", 0.9986, 0.3337, 0.5706], ["C", 0.1667, 0.5, 0.5562], ["C", 0.3333, 0.8333, 0.5562], ["C", 0.1667, 1.0, 0.5562], ["C", 0.3333, 0.3333, 0.5562], ["C", 0.5, 0.6667, 0.5562], ["C", 0.5, 0.1667, 0.5562], ["C", 0.6667, 0.5, 0.5562], ["C", 0.8333, 0.8333, 0.5562], ["C", 0.6667, 1.0, 0.5562], ["C", 0.8333, 0.3333, 0.5562], ["C", 0.0, 0.6667, 0.5562], ["C", 0.0, 0.1667, 0.5562], ["Si", 0.1667, 0.5, 0.5128], ["Si", 0.3333, 0.8333, 0.5128], ["Si", 0.1667, 1.0, 0.5128], ["Si", 0.3333, 0.3333, 0.5128], ["Si", 0.5, 0.6667, 0.5128], ["Si", 0.5, 0.1667, 0.5128], ["Si", 0.6667, 0.5, 0.5128], ["Si", 0.8333, 0.8333, 0.5128], ["Si", 0.6667, 1.0, 0.5128], ["Si", 0.8333, 0.3333, 0.5128], ["Si", 0.0, 0.6667, 0.5128], ["Si", 0.0, 0.1667, 0.5128], ["C", 0.1667, 0.6667, 0.4983], ["C", 0.3333, 0.0, 0.4983], ["C", 0.1667, 0.1667, 0.4983], ["C", 0.3333, 0.5, 0.4983], ["C", 0.5, 0.8333, 0.4983], ["C", 0.5, 0.3333, 0.4983], ["C", 0.6667, 0.6667, 0.4983], ["C", 0.8333, 0.0, 0.4983], ["C", 0.6667, 0.1667, 0.4983], ["C", 0.8333, 0.5, 0.4983], ["C", 0.0, 0.8333, 0.4983], ["C", 0.0, 0.3333, 0.4983], ["Si", 0.1667, 0.6667, 0.4551], ["Si", 0.3333, 0.0, 0.4551], ["Si", 0.1667, 0.1667, 0.4551], ["Si", 0.3333, 0.5, 0.4551], ["Si", 0.5, 0.8333, 0.4551], ["Si", 0.5, 0.3333, 0.4551], ["Si", 0.6667, 0.6667, 0.4551], ["Si", 0.8333, 0.0, 0.4551], ["Si", 0.6667, 0.1667, 0.4551], ["Si", 0.8333, 0.5, 0.4551], ["Si", 0.0, 0.8333, 0.4551], ["Si", 0.0, 0.3333, 0.4551], ["C", 1.0, 0.5, 0.4408], ["C", 0.1667, 0.8333, 0.4408], ["C", 0.0, 0.0, 0.4408], ["C", 0.1667, 0.3333, 0.4408], ["C", 0.3333, 0.6667, 0.4408], ["C", 0.3333, 0.1667, 0.4408], ["C", 0.5, 0.5, 0.4408], ["C", 0.6667, 0.8333, 0.4408], ["C", 0.5, 1.0, 0.4408], ["C", 0.6667, 0.3333, 0.4408], ["C", 0.8333, 0.6667, 0.4408], ["C", 0.8333, 0.1667, 0.4408], ["Si", 1.0, 0.5, 0.3973], ["Si", 0.1667, 0.8333, 0.3973], ["Si", 0.0, 0.0, 0.3973], ["Si", 0.1667, 0.3333, 0.3973], ["Si", 0.3333, 0.6667, 0.3973], ["Si", 0.3333, 0.1667, 0.3973], ["Si", 0.5, 0.5, 0.3973], ["Si", 0.6667, 0.8333, 0.3973], ["Si", 0.5, 1.0, 0.3973], ["Si", 0.6667, 0.3333, 0.3973], ["Si", 0.8333, 0.6667, 0.3973], ["Si", 0.8333, 0.1667, 0.3973], ["C", 0.1667, 0.6667, 0.3829], ["C", 0.3333, 0.0, 0.3829], ["C", 0.1667, 0.1667, 0.3829], ["C", 0.3333, 0.5, 0.3829], ["C", 0.5, 0.8333, 0.3829], ["C", 0.5, 0.3333, 0.3829], ["C", 0.6667, 0.6667, 0.3829], ["C", 0.8333, 0.0, 0.3829], ["C", 0.6667, 0.1667, 0.3829], ["C", 0.8333, 0.5, 0.3829], ["C", 0.0, 0.8333, 0.3829], ["C", 0.0, 0.3333, 0.3829], ["H", 0.1667, 0.6667, 0.3584], ["H", 0.3333, 0.0, 0.3584], ["H", 0.1667, 0.1667, 0.3584], ["H", 0.3333, 0.5, 0.3584], ["H", 0.5, 0.8333, 0.3584], ["H", 0.5, 0.3333, 0.3584], ["H", 0.6667, 0.6667, 0.3584], ["H", 0.8333, 0.0, 0.3584], ["H", 0.6667, 0.1667, 0.3584], ["H", 0.8333, 0.5, 0.3584], ["H", 0.0, 0.8333, 0.3584], ["H", 0.0, 0.3333, 0.3584], ["Si", 0.0018, 0.5017, 0.9993], ["Si", 0.1692, 0.8341, 0.9985], ["Si", 0.0055, 0.0002, 0.0003], ["Si", 0.1666, 0.333, 0.9993], ["Si", 0.3335, 0.6658, 0.9988], ["Si", 0.3351, 0.1711, 0.0005], ["Si", 0.5034, 0.5033, 0.9994], ["Si", 0.6707, 0.836, 0.0002], ["Si", 0.5039, 0.006, 0.9996], ["Si", 0.6697, 0.3375, 0.9996], ["Si", 0.838, 0.6693, 0.9973], ["Si", 0.8345, 0.1709, 0.0008], ["C", 0.1692, 0.6685, 0.014], ["C", 0.335, 0.0022, 0.014], ["C", 0.1672, 0.1677, 0.0145], ["C", 0.3349, 0.5002, 0.0138], ["C", 0.5024, 0.8354, 0.0134], ["C", 0.5024, 0.3372, 0.014], ["C", 0.6705, 0.6691, 0.0134], ["C", 0.8374, 0.0028, 0.0137], ["C", 0.6689, 0.17, 0.0148], ["C", 0.8358, 0.5037, 0.0137], ["C", 0.0027, 0.8337, 0.0138], ["C", 0.0016, 0.3349, 0.0142], ["Si", 0.1671, 0.6671, 0.0572], ["Si", 0.3333, 1.0, 0.0574], ["Si", 0.1666, 0.1668, 0.0577], ["Si", 0.3336, 0.5, 0.0573], ["Si", 0.5, 0.8334, 0.0572], ["Si", 0.5006, 0.3342, 0.0575], ["Si", 0.6674, 0.6669, 0.0572], ["Si", 0.834, 0.0004, 0.0576], ["Si", 0.6669, 0.1674, 0.0578], ["Si", 0.834, 0.5012, 0.0571], ["Si", 0.0004, 0.8329, 0.0573], ["Si", 0.0003, 0.3339, 0.0576], ["C", 0.1667, 0.5, 0.072], ["C", 0.3333, 0.8333, 0.072], ["C", 0.1667, 1.0, 0.072], ["C", 0.3333, 0.3333, 0.072], ["C", 0.5, 0.6667, 0.072], ["C", 0.5, 0.1667, 0.072], ["C", 0.6667, 0.5, 0.072], ["C", 0.8333, 0.8333, 0.072], ["C", 0.6667, 1.0, 0.072], ["C", 0.8333, 0.3333, 0.072], ["C", 0.0, 0.6667, 0.072], ["C", 0.0, 0.1667, 0.072], ["Si", 0.1667, 0.5, 0.1154], ["Si", 0.3333, 0.8333, 0.1154], ["Si", 0.1667, 1.0, 0.1154], ["Si", 0.3333, 0.3333, 0.1154], ["Si", 0.5, 0.6667, 0.1154], ["Si", 0.5, 0.1667, 0.1154], ["Si", 0.6667, 0.5, 0.1154], ["Si", 0.8333, 0.8333, 0.1154], ["Si", 0.6667, 1.0, 0.1154], ["Si", 0.8333, 0.3333, 0.1154], ["Si", 0.0, 0.6667, 0.1154], ["Si", 0.0, 0.1667, 0.1154], ["C", 0.1667, 0.6667, 0.1299], ["C", 0.3333, 0.0, 0.1299], ["C", 0.1667, 0.1667, 0.1299], ["C", 0.3333, 0.5, 0.1299], ["C", 0.5, 0.8333, 0.1299], ["C", 0.5, 0.3333, 0.1299], ["C", 0.6667, 0.6667, 0.1299], ["C", 0.8333, 0.0, 0.1299], ["C", 0.6667, 0.1667, 0.1299], ["C", 0.8333, 0.5, 0.1299], ["C", 0.0, 0.8333, 0.1299], ["C", 0.0, 0.3333, 0.1299], ["Si", 0.1667, 0.6667, 0.1732], ["Si", 0.3333, 0.0, 0.1732], ["Si", 0.1667, 0.1667, 0.1732], ["Si", 0.3333, 0.5, 0.1732], ["Si", 0.5, 0.8333, 0.1732], ["Si", 0.5, 0.3333, 0.1732], ["Si", 0.6667, 0.6667, 0.1732], ["Si", 0.8333, 0.0, 0.1732], ["Si", 0.6667, 0.1667, 0.1732], ["Si", 0.8333, 0.5, 0.1732], ["Si", 0.0, 0.8333, 0.1732], ["Si", 0.0, 0.3333, 0.1732], ["C", 1.0, 0.5, 0.1875], ["C", 0.1667, 0.8333, 0.1875], ["C", 0.0, 0.0, 0.1875], ["C", 0.1667, 0.3333, 0.1875], ["C", 0.3333, 0.6667, 0.1875], ["C", 0.3333, 0.1667, 0.1875], ["C", 0.5, 0.5, 0.1875], ["C", 0.6667, 0.8333, 0.1875], ["C", 0.5, 1.0, 0.1875], ["C", 0.6667, 0.3333, 0.1875], ["C", 0.8333, 0.6667, 0.1875], ["C", 0.8333, 0.1667, 0.1875], ["Si", 1.0, 0.5, 0.2309], ["Si", 0.1667, 0.8333, 0.2309], ["Si", 0.0, 0.0, 0.2309], ["Si", 0.1667, 0.3333, 0.2309], ["Si", 0.3333, 0.6667, 0.2309], ["Si", 0.3333, 0.1667, 0.2309], ["Si", 0.5, 0.5, 0.2309], ["Si", 0.6667, 0.8333, 0.2309], ["Si", 0.5, 1.0, 0.2309], ["Si", 0.6667, 0.3333, 0.2309], ["Si", 0.8333, 0.6667, 0.2309], ["Si", 0.8333, 0.1667, 0.2309], ["C", 0.1667, 0.6667, 0.2453], ["C", 0.3333, 0.0, 0.2453], ["C", 0.1667, 0.1667, 0.2453], ["C", 0.3333, 0.5, 0.2453], ["C", 0.5, 0.8333, 0.2453], ["C", 0.5, 0.3333, 0.2453], ["C", 0.6667, 0.6667, 0.2453], ["C", 0.8333, 0.0, 0.2453], ["C", 0.6667, 0.1667, 0.2453], ["C", 0.8333, 0.5, 0.2453], ["C", 0.0, 0.8333, 0.2453], ["C", 0.0, 0.3333, 0.2453], ["H", 0.1667, 0.6667, 0.2699], ["H", 0.3333, 0.0, 0.2699], ["H", 0.1667, 0.1667, 0.2699], ["H", 0.3333, 0.5, 0.2699], ["H", 0.5, 0.8333, 0.2699], ["H", 0.5, 0.3333, 0.2699], ["H", 0.6667, 0.6667, 0.2699], ["H", 0.8333, 0.0, 0.2699], ["H", 0.6667, 0.1667, 0.2699], ["H", 0.8333, 0.5, 0.2699], ["H", 0.0, 0.8333, 0.2699], ["H", 0.0, 0.3333, 0.2699], ["O", 0.1963, 0.9772, 0.9026], ["Sc", 0.3229, 0.466, 0.9358], ["O", 0.8294, 0.1705, 0.6679], ["O", 0.9755, 0.1538, 0.899], ["Sc", 0.9929, 0.7165, 0.8102], ["O", 0.8583, 0.7378, 0.7799], ["O", 0.6723, 0.336, 0.9626], ["O", 0.1505, 0.8556, 0.7237], ["O", 0.7399, 0.1875, 0.7348], ["O", 0.5656, 0.5301, 0.7918], ["O", 0.191, 0.502, 0.9011], ["Hf", 0.482, 0.6235, 0.755], ["O", 0.3, 0.4527, 0.7743], ["N", 0.8342, 0.8517, 0.9067], ["Sc", 0.2642, 0.0422, 0.8158], ["Hf", 0.4836, 0.8651, 0.8182], ["O", 0.8358, 0.6733, 0.665], ["O", 0.3668, 0.2365, 0.8447], ["O", 0.4434, 0.9412, 0.7381], ["Hf", 0.7022, 0.707, 0.6947], ["O", 0.2929, 0.3848, 0.7157], ["O", 0.8695, 0.9288, 0.8325], ["O", 0.8834, 0.7825, 0.7189], ["Hf", 0.9972, 0.3399, 0.8802], ["O", 0.12, 0.1017, 0.724], ["O", 0.3247, 0.1796, 0.6667], ["Hf", 0.4661, 0.3592, 0.697], ["Hf", 0.9616, 0.1186, 0.8077], ["O", 0.3912, 0.4209, 0.8928], ["N", 0.9837, 0.4641, 0.8431], ["Sc", 0.0087, 0.1555, 0.6894], ["O", 0.5057, 0.1783, 0.9083], ["Hf", 0.3731, 0.3534, 0.8078], ["Sc", 0.7278, 0.5387, 0.7591], ["O", 0.6372, 0.8248, 0.7235], ["Hf", 0.8733, 0.0376, 0.9352], ["O", 0.3904, 0.9712, 0.8397], ["O", 0.2777, 0.6934, 0.8509], ["Sc", 0.7714, 0.2783, 0.8212], ["Hf", 0.0167, 0.917, 0.7511], ["N", 0.3353, 0.6604, 0.9591], ["Sc", 0.2359, 0.7645, 0.753], ["O", 0.0075, 0.5021, 0.9623], ["Hf", 0.7724, 0.9483, 0.871], ["O", 0.355, 0.6621, 0.7256], ["O", 0.0366, 0.6898, 0.8988], ["Sc", 0.3081, 0.0122, 0.6965], ["N", 0.4917, 0.0076, 0.671], ["O", 0.0256, 0.3175, 0.7219], ["O", 0.5099, 0.6817, 0.911], ["Hf", 0.6555, 0.1983, 0.6914], ["O", 0.1561, 0.89, 0.7813], ["O", 0.1495, 0.3337, 0.6644], ["O", 0.042, 0.5922, 0.7814], ["Sc", 0.847, 0.5244, 0.8716], ["Hf", 0.5026, 0.8423, 0.9369], ["Hf", 0.3873, 0.6025, 0.8714], ["O", 0.6697, 0.3395, 0.8515], ["O", 0.3501, 0.8393, 0.909], ["Hf", 0.9258, 0.4049, 0.7503], ["N", 0.9117, 0.0366, 0.7646], ["O", 0.294, 0.4629, 0.835], ["O", 0.8352, 0.5035, 0.726], ["Sc", 0.1522, 0.6388, 0.935], ["N", 0.5808, 0.7842, 0.8497], ["O", 0.1099, 0.8688, 0.8408], ["Hf", 0.6774, 0.6489, 0.9293], ["N", 0.586, 0.5454, 0.7268], ["Sc", 0.4853, 0.8338, 0.6963], ["O", 0.7378, 0.3606, 0.7786], ["Hf", 0.1959, 0.5029, 0.6972], ["O", 0.8514, 0.3567, 0.902], ["O", 0.8294, 0.1677, 0.9623], ["N", 0.0057, 0.3219, 0.7873], ["Sc", 0.702, 0.9812, 0.7579], ["Hf", 0.0068, 0.8296, 0.929], ["O", 0.3228, 0.7175, 0.7909], ["O", 0.4283, 0.205, 0.7872], ["O", 0.3334, 0.6668, 0.6663], ["Hf", 0.507, 0.3219, 0.8798], ["O", 0.168, 0.3278, 0.9619], ["Hf", 0.1416, 0.2648, 0.7534], ["O", 0.1631, 0.8385, 0.6661], ["Sc", 0.693, 0.2152, 0.9332], ["O", 0.6006, 0.7923, 0.7843], ["N", 0.5111, 0.0165, 0.96], ["O", 0.5176, 0.5283, 0.6654], ["Sc", 0.9956, 0.6755, 0.6971], ["O", 0.8564, 0.163, 0.8474], ["O", 0.8178, 0.6365, 0.8374], ["O", 0.3312, 0.1733, 0.9631], ["Hf", 0.3427, 0.0297, 0.9374], ["O", 0.6486, 0.8286, 0.6655], ["N", 0.6264, 0.0601, 0.7954], ["Sc", 0.7108, 0.7258, 0.8166], ["O", 0.6791, 0.5127, 0.8979], ["O", 0.6868, 0.0079, 0.9098], ["Hf", 0.2305, 0.8428, 0.8719], ["O", 0.5099, 0.5135, 0.9609], ["O", 0.9869, 0.9991, 0.6643], ["Hf", 0.1481, 0.5169, 0.8112], ["O", 0.0984, 0.5848, 0.7245], ["N", 0.4891, 0.2026, 0.7188], ["O", 0.0058, 0.996, 0.9614], ["N", 0.6449, 0.3519, 0.6684], ["O", 0.6797, 0.8445, 0.9613], ["N", 0.1685, 0.1734, 0.7965], ["Hf", 0.5504, 0.1544, 0.7617], ["N", 0.1686, 0.8372, 0.9587], ["O", 0.0247, 0.519, 0.6675], ["N", 0.8414, 0.6815, 0.9578]]}, "structure_after_r2scan": {"lattice_angstrom": [[9.228, 5.328, 0.0], [-9.228, 5.328, 0.0], [0.0, 0.0, 43.621]], "sites_fractional": [["Si", 0.0017, 0.5011, 0.6296], ["Si", 0.1641, 0.8332, 0.6283], ["Si", 0.9948, 0.996, 0.6271], ["Si", 0.1618, 0.3312, 0.6266], ["Si", 0.3307, 0.6664, 0.6281], ["Si", 0.3292, 0.1685, 0.6285], ["Si", 0.5016, 0.5043, 0.6278], ["Si", 0.6628, 0.833, 0.6277], ["Si", 0.4955, 0.0002, 0.6308], ["Si", 0.6616, 0.3379, 0.6301], ["Si", 0.8338, 0.6661, 0.6272], ["Si", 0.83, 0.1663, 0.6293], ["C", 0.1658, 0.6672, 0.614], ["C", 0.3314, 0.0017, 0.6149], ["C", 0.1628, 0.1652, 0.6135], ["C", 0.3315, 0.4999, 0.6143], ["C", 0.4966, 0.8342, 0.6146], ["C", 0.496, 0.3351, 0.6139], ["C", 0.6673, 0.6688, 0.6134], ["C", 0.8292, 1.0, 0.614], ["C", 0.6635, 0.1678, 0.6158], ["C", 0.8333, 0.4991, 0.6146], ["C", 0.9988, 0.8325, 0.6132], ["C", 0.9962, 0.3329, 0.6141], ["Si", 0.1664, 0.6666, 0.5707], ["Si", 0.3334, 0.0003, 0.571], ["Si", 0.1662, 0.1662, 0.5703], ["Si", 0.3331, 0.4998, 0.5706], ["Si", 0.4992, 0.8339, 0.5708], ["Si", 0.4993, 0.3335, 0.5707], ["Si", 0.667, 0.667, 0.5703], ["Si", 0.8323, 0.0, 0.5706], ["Si", 0.666, 0.1668, 0.5715], ["Si", 0.8335, 0.4993, 0.571], ["Si", 0.9999, 0.833, 0.5703], ["Si", 0.9986, 0.3331, 0.5707], ["C", 0.1667, 0.5, 0.5562], ["C", 0.3333, 0.8333, 0.5562], ["C", 0.1667, 1.0, 0.5562], ["C", 0.3333, 0.3333, 0.5562], ["C", 0.5, 0.6667, 0.5562], ["C", 0.5, 0.1667, 0.5562], ["C", 0.6667, 0.5, 0.5562], ["C", 0.8333, 0.8333, 0.5562], ["C", 0.6667, 1.0, 0.5562], ["C", 0.8333, 0.3333, 0.5562], ["C", 0.0, 0.6667, 0.5562], ["C", 0.0, 0.1667, 0.5562], ["Si", 0.1667, 0.5, 0.5128], ["Si", 0.3333, 0.8333, 0.5128], ["Si", 0.1667, 1.0, 0.5128], ["Si", 0.3333, 0.3333, 0.5128], ["Si", 0.5, 0.6667, 0.5128], ["Si", 0.5, 0.1667, 0.5128], ["Si", 0.6667, 0.5, 0.5128], ["Si", 0.8333, 0.8333, 0.5128], ["Si", 0.6667, 1.0, 0.5128], ["Si", 0.8333, 0.3333, 0.5128], ["Si", 0.0, 0.6667, 0.5128], ["Si", 0.0, 0.1667, 0.5128], ["C", 0.1667, 0.6667, 0.4983], ["C", 0.3333, 0.0, 0.4983], ["C", 0.1667, 0.1667, 0.4983], ["C", 0.3333, 0.5, 0.4983], ["C", 0.5, 0.8333, 0.4983], ["C", 0.5, 0.3333, 0.4983], ["C", 0.6667, 0.6667, 0.4983], ["C", 0.8333, 0.0, 0.4983], ["C", 0.6667, 0.1667, 0.4983], ["C", 0.8333, 0.5, 0.4983], ["C", 0.0, 0.8333, 0.4983], ["C", 0.0, 0.3333, 0.4983], ["Si", 0.1667, 0.6667, 0.4551], ["Si", 0.3333, 0.0, 0.4551], ["Si", 0.1667, 0.1667, 0.4551], ["Si", 0.3333, 0.5, 0.4551], ["Si", 0.5, 0.8333, 0.4551], ["Si", 0.5, 0.3333, 0.4551], ["Si", 0.6667, 0.6667, 0.4551], ["Si", 0.8333, 0.0, 0.4551], ["Si", 0.6667, 0.1667, 0.4551], ["Si", 0.8333, 0.5, 0.4551], ["Si", 0.0, 0.8333, 0.4551], ["Si", 0.0, 0.3333, 0.4551], ["C", 1.0, 0.5, 0.4408], ["C", 0.1667, 0.8333, 0.4408], ["C", 0.0, 0.0, 0.4408], ["C", 0.1667, 0.3333, 0.4408], ["C", 0.3333, 0.6667, 0.4408], ["C", 0.3333, 0.1667, 0.4408], ["C", 0.5, 0.5, 0.4408], ["C", 0.6667, 0.8333, 0.4408], ["C", 0.5, 1.0, 0.4408], ["C", 0.6667, 0.3333, 0.4408], ["C", 0.8333, 0.6667, 0.4408], ["C", 0.8333, 0.1667, 0.4408], ["Si", 1.0, 0.5, 0.3973], ["Si", 0.1667, 0.8333, 0.3973], ["Si", 0.0, 0.0, 0.3973], ["Si", 0.1667, 0.3333, 0.3973], ["Si", 0.3333, 0.6667, 0.3973], ["Si", 0.3333, 0.1667, 0.3973], ["Si", 0.5, 0.5, 0.3973], ["Si", 0.6667, 0.8333, 0.3973], ["Si", 0.5, 1.0, 0.3973], ["Si", 0.6667, 0.3333, 0.3973], ["Si", 0.8333, 0.6667, 0.3973], ["Si", 0.8333, 0.1667, 0.3973], ["C", 0.1667, 0.6667, 0.3829], ["C", 0.3333, 0.0, 0.3829], ["C", 0.1667, 0.1667, 0.3829], ["C", 0.3333, 0.5, 0.3829], ["C", 0.5, 0.8333, 0.3829], ["C", 0.5, 0.3333, 0.3829], ["C", 0.6667, 0.6667, 0.3829], ["C", 0.8333, 0.0, 0.3829], ["C", 0.6667, 0.1667, 0.3829], ["C", 0.8333, 0.5, 0.3829], ["C", 0.0, 0.8333, 0.3829], ["C", 0.0, 0.3333, 0.3829], ["H", 0.1667, 0.6667, 0.3584], ["H", 0.3333, 0.0, 0.3584], ["H", 0.1667, 0.1667, 0.3584], ["H", 0.3333, 0.5, 0.3584], ["H", 0.5, 0.8333, 0.3584], ["H", 0.5, 0.3333, 0.3584], ["H", 0.6667, 0.6667, 0.3584], ["H", 0.8333, 0.0, 0.3584], ["H", 0.6667, 0.1667, 0.3584], ["H", 0.8333, 0.5, 0.3584], ["H", 0.0, 0.8333, 0.3584], ["H", 0.0, 0.3333, 0.3584], ["Si", 0.0007, 0.4983, 0.9997], ["Si", 0.1678, 0.8306, 0.9988], ["Si", 0.005, 0.9972, 0.0004], ["Si", 0.1662, 0.33, 0.9998], ["Si", 0.3325, 0.6617, 0.9991], ["Si", 0.3347, 0.1679, 0.0005], ["Si", 0.5028, 0.4998, 1.0], ["Si", 0.67, 0.8326, 0.0005], ["Si", 0.5037, 0.0027, 0.9997], ["Si", 0.6695, 0.3341, 0.9998], ["Si", 0.8368, 0.6659, 0.9977], ["Si", 0.8346, 0.1679, 0.001], ["C", 0.1683, 0.6654, 0.0141], ["C", 0.3347, 0.9996, 0.0139], ["C", 0.1672, 0.165, 0.0146], ["C", 0.3346, 0.4973, 0.0141], ["C", 0.5017, 0.8324, 0.0135], ["C", 0.5022, 0.334, 0.0141], ["C", 0.6697, 0.6663, 0.0137], ["C", 0.837, 0.0001, 0.0137], ["C", 0.6688, 0.1673, 0.0148], ["C", 0.8351, 0.5005, 0.0139], ["C", 0.0019, 0.8311, 0.014], ["C", 0.0012, 0.3323, 0.0144], ["Si", 0.1669, 0.6666, 0.0573], ["Si", 0.3333, 0.9995, 0.0574], ["Si", 0.1666, 0.1662, 0.0578], ["Si", 0.3334, 0.4995, 0.0574], ["Si", 0.4999, 0.8329, 0.0573], ["Si", 0.5004, 0.3335, 0.0575], ["Si", 0.6673, 0.6663, 0.0574], ["Si", 0.834, 0.9999, 0.0576], ["Si", 0.6669, 0.1669, 0.0578], ["Si", 0.8337, 0.5005, 0.0572], ["Si", 0.0003, 0.8324, 0.0574], ["Si", 0.0001, 0.3333, 0.0576], ["C", 0.1667, 0.5, 0.072], ["C", 0.3333, 0.8333, 0.072], ["C", 0.1667, 1.0, 0.072], ["C", 0.3333, 0.3333, 0.072], ["C", 0.5, 0.6667, 0.072], ["C", 0.5, 0.1667, 0.072], ["C", 0.6667, 0.5, 0.072], ["C", 0.8333, 0.8333, 0.072], ["C", 0.6667, 1.0, 0.072], ["C", 0.8333, 0.3333, 0.072], ["C", 0.0, 0.6667, 0.072], ["C", 0.0, 0.1667, 0.072], ["Si", 0.1667, 0.5, 0.1154], ["Si", 0.3333, 0.8333, 0.1154], ["Si", 0.1667, 1.0, 0.1154], ["Si", 0.3333, 0.3333, 0.1154], ["Si", 0.5, 0.6667, 0.1154], ["Si", 0.5, 0.1667, 0.1154], ["Si", 0.6667, 0.5, 0.1154], ["Si", 0.8333, 0.8333, 0.1154], ["Si", 0.6667, 1.0, 0.1154], ["Si", 0.8333, 0.3333, 0.1154], ["Si", 0.0, 0.6667, 0.1154], ["Si", 0.0, 0.1667, 0.1154], ["C", 0.1667, 0.6667, 0.1299], ["C", 0.3333, 0.0, 0.1299], ["C", 0.1667, 0.1667, 0.1299], ["C", 0.3333, 0.5, 0.1299], ["C", 0.5, 0.8333, 0.1299], ["C", 0.5, 0.3333, 0.1299], ["C", 0.6667, 0.6667, 0.1299], ["C", 0.8333, 0.0, 0.1299], ["C", 0.6667, 0.1667, 0.1299], ["C", 0.8333, 0.5, 0.1299], ["C", 0.0, 0.8333, 0.1299], ["C", 0.0, 0.3333, 0.1299], ["Si", 0.1667, 0.6667, 0.1732], ["Si", 0.3333, 0.0, 0.1732], ["Si", 0.1667, 0.1667, 0.1732], ["Si", 0.3333, 0.5, 0.1732], ["Si", 0.5, 0.8333, 0.1732], ["Si", 0.5, 0.3333, 0.1732], ["Si", 0.6667, 0.6667, 0.1732], ["Si", 0.8333, 0.0, 0.1732], ["Si", 0.6667, 0.1667, 0.1732], ["Si", 0.8333, 0.5, 0.1732], ["Si", 0.0, 0.8333, 0.1732], ["Si", 0.0, 0.3333, 0.1732], ["C", 1.0, 0.5, 0.1875], ["C", 0.1667, 0.8333, 0.1875], ["C", 0.0, 0.0, 0.1875], ["C", 0.1667, 0.3333, 0.1875], ["C", 0.3333, 0.6667, 0.1875], ["C", 0.3333, 0.1667, 0.1875], ["C", 0.5, 0.5, 0.1875], ["C", 0.6667, 0.8333, 0.1875], ["C", 0.5, 1.0, 0.1875], ["C", 0.6667, 0.3333, 0.1875], ["C", 0.8333, 0.6667, 0.1875], ["C", 0.8333, 0.1667, 0.1875], ["Si", 1.0, 0.5, 0.2309], ["Si", 0.1667, 0.8333, 0.2309], ["Si", 0.0, 0.0, 0.2309], ["Si", 0.1667, 0.3333, 0.2309], ["Si", 0.3333, 0.6667, 0.2309], ["Si", 0.3333, 0.1667, 0.2309], ["Si", 0.5, 0.5, 0.2309], ["Si", 0.6667, 0.8333, 0.2309], ["Si", 0.5, 1.0, 0.2309], ["Si", 0.6667, 0.3333, 0.2309], ["Si", 0.8333, 0.6667, 0.2309], ["Si", 0.8333, 0.1667, 0.2309], ["C", 0.1667, 0.6667, 0.2453], ["C", 0.3333, 0.0, 0.2453], ["C", 0.1667, 0.1667, 0.2453], ["C", 0.3333, 0.5, 0.2453], ["C", 0.5, 0.8333, 0.2453], ["C", 0.5, 0.3333, 0.2453], ["C", 0.6667, 0.6667, 0.2453], ["C", 0.8333, 0.0, 0.2453], ["C", 0.6667, 0.1667, 0.2453], ["C", 0.8333, 0.5, 0.2453], ["C", 0.0, 0.8333, 0.2453], ["C", 0.0, 0.3333, 0.2453], ["H", 0.1667, 0.6667, 0.2699], ["H", 0.3333, 0.0, 0.2699], ["H", 0.1667, 0.1667, 0.2699], ["H", 0.3333, 0.5, 0.2699], ["H", 0.5, 0.8333, 0.2699], ["H", 0.5, 0.3333, 0.2699], ["H", 0.6667, 0.6667, 0.2699], ["H", 0.8333, 0.0, 0.2699], ["H", 0.6667, 0.1667, 0.2699], ["H", 0.8333, 0.5, 0.2699], ["H", 0.0, 0.8333, 0.2699], ["H", 0.0, 0.3333, 0.2699], ["O", 0.1951, 0.9671, 0.9026], ["Sc", 0.3225, 0.4576, 0.9361], ["O", 0.8294, 0.164, 0.6679], ["O", 0.9745, 0.1418, 0.8998], ["Sc", 0.9936, 0.7041, 0.81], ["O", 0.8589, 0.7253, 0.7799], ["O", 0.6719, 0.3303, 0.9627], ["O", 0.1537, 0.8445, 0.7236], ["O", 0.7404, 0.1753, 0.7349], ["O", 0.5653, 0.5168, 0.7915], ["O", 0.1905, 0.4909, 0.9017], ["Hf", 0.481, 0.61, 0.755], ["O", 0.2996, 0.4394, 0.7744], ["N", 0.8313, 0.8401, 0.9073], ["Sc", 0.2653, 0.0299, 0.8161], ["Hf", 0.4828, 0.8516, 0.8187], ["O", 0.837, 0.6662, 0.6649], ["O", 0.3672, 0.2251, 0.8448], ["O", 0.4501, 0.9288, 0.7395], ["Hf", 0.7023, 0.6969, 0.6944], ["O", 0.2925, 0.3745, 0.7159], ["O", 0.868, 0.9149, 0.8329], ["O", 0.8835, 0.7676, 0.719], ["Hf", 0.9982, 0.3272, 0.8805], ["O", 0.1188, 0.0896, 0.724], ["O", 0.3225, 0.1728, 0.6667], ["Hf", 0.4666, 0.3497, 0.6972], ["Hf", 0.9606, 0.1038, 0.8079], ["O", 0.3948, 0.4108, 0.8932], ["N", 0.9842, 0.4531, 0.8432], ["Sc", 0.008, 0.1474, 0.6895], ["O", 0.505, 0.168, 0.9084], ["Hf", 0.3719, 0.3401, 0.808], ["Sc", 0.7276, 0.5263, 0.7588], ["O", 0.6378, 0.8128, 0.7235], ["Hf", 0.8693, 0.0278, 0.936], ["O", 0.3905, 0.9591, 0.8403], ["O", 0.2775, 0.6817, 0.8513], ["Sc", 0.773, 0.2661, 0.8215], ["Hf", 0.0163, 0.9033, 0.751], ["N", 0.3342, 0.6538, 0.9595], ["Sc", 0.2374, 0.7522, 0.7531], ["O", 0.0051, 0.4972, 0.9627], ["Hf", 0.7727, 0.9361, 0.8717], ["O", 0.356, 0.652, 0.7256], ["O", 0.0356, 0.6792, 0.899], ["Sc", 0.3036, 0.0033, 0.6954], ["N", 0.4903, 0.9988, 0.6713], ["O", 0.0252, 0.3062, 0.7221], ["O", 0.5061, 0.6697, 0.9116], ["Hf", 0.6554, 0.1893, 0.6915], ["O", 0.1567, 0.8783, 0.7812], ["O", 0.1486, 0.3253, 0.6645], ["O", 0.0437, 0.5797, 0.7814], ["Sc", 0.8481, 0.513, 0.8718], ["Hf", 0.5013, 0.8341, 0.937], ["Hf", 0.3849, 0.5895, 0.8719], ["O", 0.6711, 0.3263, 0.8518], ["O", 0.3484, 0.8304, 0.9094], ["Hf", 0.9251, 0.3919, 0.7504], ["N", 0.9106, 0.0221, 0.7649], ["O", 0.2922, 0.4486, 0.8354], ["O", 0.8342, 0.4891, 0.7257], ["Sc", 0.1505, 0.6293, 0.9353], ["N", 0.5801, 0.7705, 0.8501], ["O", 0.11, 0.857, 0.8407], ["Hf", 0.6738, 0.6345, 0.9295], ["N", 0.587, 0.5351, 0.7268], ["Sc", 0.4864, 0.8242, 0.6963], ["O", 0.7383, 0.3482, 0.7786], ["Hf", 0.1965, 0.494, 0.697], ["O", 0.8539, 0.3453, 0.9022], ["O", 0.8292, 0.1619, 0.9626], ["N", 0.0047, 0.3086, 0.7874], ["Sc", 0.6992, 0.9672, 0.7581], ["Hf", 0.0052, 0.8201, 0.929], ["O", 0.3224, 0.7051, 0.7913], ["O", 0.4297, 0.1918, 0.7877], ["O", 0.3314, 0.66, 0.6665], ["Hf", 0.5089, 0.3104, 0.8798], ["O", 0.1672, 0.324, 0.9625], ["Hf", 0.1394, 0.2516, 0.7537], ["O", 0.1607, 0.832, 0.6658], ["Sc", 0.6919, 0.2076, 0.9337], ["O", 0.5983, 0.7784, 0.7846], ["N", 0.5107, 0.0095, 0.96], ["O", 0.5174, 0.5207, 0.6657], ["Sc", 0.996, 0.665, 0.6967], ["O", 0.8608, 0.1526, 0.8476], ["O", 0.8182, 0.6235, 0.8372], ["O", 0.3311, 0.167, 0.963], ["Hf", 0.3413, 0.0219, 0.9378], ["O", 0.6494, 0.822, 0.6657], ["N", 0.6289, 0.0486, 0.7963], ["Sc", 0.7113, 0.7139, 0.8166], ["O", 0.6813, 0.4995, 0.8985], ["O", 0.6844, 0.9977, 0.9097], ["Hf", 0.2298, 0.8319, 0.8724], ["O", 0.5087, 0.5073, 0.9615], ["O", 0.9856, 0.9921, 0.6643], ["Hf", 0.1474, 0.5035, 0.8114], ["O", 0.0985, 0.5734, 0.7246], ["N", 0.4872, 0.1907, 0.7193], ["O", 0.0043, 0.9899, 0.9616], ["N", 0.6432, 0.3424, 0.6688], ["O", 0.6781, 0.8388, 0.9616], ["N", 0.1683, 0.1608, 0.7968], ["Hf", 0.5516, 0.143, 0.762], ["N", 0.1668, 0.8306, 0.9589], ["O", 0.0234, 0.5119, 0.6674], ["N", 0.8388, 0.6754, 0.9581]]}, "definitions": "The barrier for holes is the channel's valence edge less the insulator's, and that for electrons is the insulator's conduction edge less the channel's. By our own rule, the glass's valence edge passes over one filled level for every 20 anions, which in oxides usually puts it 0.2 to 0.7 eV under the highest, and with nitrogen can put it further. Its conduction edge passes over up to as many empty levels that are spread over fewer than ten atoms.", "run_times": ["r²SCAN and HSE06 on the channel's crystal (8 atoms): 8 s on 16 vCPUs (Intel Xeon).", "melt, quench and vibrations of the glass with PET-MAD, 6 runs (105 atoms): 1,985 to 2,296 s each on 4 vCPUs (AMD EPYC).", "r²SCAN relaxation of the glass in the DFT code, 6 runs (105 atoms): 165 to 854 s each on 16 vCPUs (AMD EPYC, Intel Xeon).", "levels of the glass in the DFT code, once with HSE06 and twice with dielectric-dependent PBE0, 6 runs (105 atoms): 443 to 799 s each on 16 vCPUs (AMD EPYC, Intel Xeon).", "melt and quench of the insulator on the channel with PET-MAD, 10 runs (279 atoms): 858 to 1,292 s each on 16 vCPUs (AMD EPYC, Intel Xeon).", "r²SCAN relaxation of the stack in the DFT code, 10 runs (375 atoms): 263 to 704 s each on 16 vCPUs (AMD EPYC, Intel Xeon)."]}